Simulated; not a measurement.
{"formula": "MgMn2O4", "space_group": "I4_1/amd", "property": "infrared spectrum", "method": {"name": "r²SCAN+U (U = 1.7 eV on Mn), from the harmonic vibrations at Γ and the Born charges, with those charges from Berry phases, and with the electronic permittivity in HSE06", "program": "dft", "known_error": "In our tests of r²SCAN on 200 measured infrared and Raman lines of 41 crystals, half of the frequencies were within 1.6% and nine in ten within 7%, soft ones worst, but no intensity was compared with a measurement; none of those tests was on a magnet."}, "notes": ["In our tests HSE06's electronic permittivity was 5% below the measured one in MnO, and 7 to 25% below PBEsol+U's in four oxides.", "By symmetry, the optical modes are 2A1g + 3B1g + B2g + 4Eg, seen in Raman spectra alone; 4A2u + 6Eu, seen in infrared spectra alone; and 2A1u + A2g + 2B1u + 4B2u, seen in neither.", "The magnetic order has less symmetry than the atoms, and the modes are averaged over its domains, so any splitting that it causes is left out.", "The lines are at their harmonic, transverse frequencies. Stability away from Γ wasn't calculated. Intensities are areas, averaged over directions and for a mole of the formula as it's written. A relative one has the largest as 100, and is null where symmetry forbids the line. Brackets give the direction of the field that is absorbed. Only the main shares of the kinetic energy are given. A line with no motion named may still stretch bonds.", "The remaining notes are on the crystal's structure and ground state.", "In our tests on oxides, the gap in r²SCAN with a U missed measured ones by 0.5 eV on average, and was about as often too wide as too narrow.", "r²SCAN+U can choose the wrong magnetic order, or give one to a crystal that really has none."], "caution": "The crystal's structure or ground state is in some doubt; see the notes after the results.", "values": {"infrared_active_lines": 10, "strongest_line_cm-1": 495, "its_intensity_km_per_mol": 2549, "total_intensity_km_per_mol": 4735, "highest_polar_longitudinal_frequency_cm-1": 754, "lines": [{"frequency_cm-1": 134, "symmetry": "Eu (⊥ c)", "relative_intensity": 0, "raman_active": false, "kinetic_energy": "Mn 80%, O 17%"}, {"frequency_cm-1": 191, "symmetry": "Eu (⊥ c)", "relative_intensity": 0, "raman_active": false, "kinetic_energy": "Mn 75%"}, {"frequency_cm-1": 204, "symmetry": "B2u", "relative_intensity": null, "raman_active": false, "kinetic_energy": "Mn 95%"}, {"frequency_cm-1": 227, "symmetry": "B1u", "relative_intensity": null, "raman_active": false, "kinetic_energy": "Mn 81%, O 19%"}, {"frequency_cm-1": 228, "symmetry": "A2u (∥ c)", "relative_intensity": 8, "raman_active": false, "kinetic_energy": "Mn 48%, Mg 30%, O 22%"}, {"frequency_cm-1": 247, "symmetry": "B1g", "relative_intensity": null, "raman_active": true, "kinetic_energy": "O 55%, Mg 45%"}, {"frequency_cm-1": 258, "symmetry": "Eg", "relative_intensity": null, "raman_active": true, "kinetic_energy": "O 66%, Mg 34%"}, {"frequency_cm-1": 279, "symmetry": "Eu (⊥ c)", "relative_intensity": 8, "raman_active": false, "kinetic_energy": "O 73%, Mg 19%", "motion": "stretches Mn–O"}, {"frequency_cm-1": 283, "symmetry": "A1u", "relative_intensity": null, "raman_active": false, "kinetic_energy": "Mn 91%"}, {"frequency_cm-1": 306, "symmetry": "A2u (∥ c)", "relative_intensity": 21, "raman_active": false, "kinetic_energy": "O 58%, Mn 28%"}, {"frequency_cm-1": 312, "symmetry": "A1g", "relative_intensity": null, "raman_active": true, "kinetic_energy": "O 100%", "motion": "stretches Mn–O"}, {"frequency_cm-1": 321, "symmetry": "Eg", "relative_intensity": null, "raman_active": true, "kinetic_energy": "O 57%, Mg 43%"}, {"frequency_cm-1": 371, "symmetry": "A2g", "relative_intensity": null, "raman_active": false, "kinetic_energy": "O 100%", "motion": "stretches Mn–O"}, {"frequency_cm-1": 384, "symmetry": "B2g", "relative_intensity": null, "raman_active": true, "kinetic_energy": "O 100%", "motion": "stretches Mn–O"}, {"frequency_cm-1": 394, "symmetry": "B2u", "relative_intensity": null, "raman_active": false, "kinetic_energy": "Mn 52%, O 48%"}, {"frequency_cm-1": 423, "symmetry": "Eu (⊥ c)", "relative_intensity": 5, "raman_active": false, "kinetic_energy": "Mg 49%, O 27%, Mn 24%", "motion": "stretches Mg–O"}, {"frequency_cm-1": 433, "symmetry": "A2u (∥ c)", "relative_intensity": 10, "raman_active": false, "kinetic_energy": "Mn 52%, Mg 39%"}, {"frequency_cm-1": 438, "symmetry": "B1g", "relative_intensity": null, "raman_active": true, "kinetic_energy": "O 51%, Mg 49%", "motion": "stretches Mg–O and Mn–O"}, {"frequency_cm-1": 460, "symmetry": "B2u", "relative_intensity": null, "raman_active": false, "kinetic_energy": "O 60%, Mn 40%"}, {"frequency_cm-1": 476, "symmetry": "B1u", "relative_intensity": null, "raman_active": false, "kinetic_energy": "O 81%, Mn 19%", "motion": "stretches Mn–O"}, {"frequency_cm-1": 495, "symmetry": "Eu (⊥ c)", "relative_intensity": 100, "raman_active": false, "kinetic_energy": "O 67%, Mn 33%", "motion": "stretches Mn–O"}, {"frequency_cm-1": 528, "symmetry": "A1u", "relative_intensity": null, "raman_active": false, "kinetic_energy": "O 91%", "motion": "stretches Mn–O"}, {"frequency_cm-1": 529, "symmetry": "Eg", "relative_intensity": null, "raman_active": true, "kinetic_energy": "O 77%, Mg 23%", "motion": "stretches Mg–O"}, {"frequency_cm-1": 585, "symmetry": "Eg", "relative_intensity": null, "raman_active": true, "kinetic_energy": "O 100%", "motion": "stretches Mn–O"}, {"frequency_cm-1": 619, "symmetry": "A2u (∥ c)", "relative_intensity": 2, "raman_active": false, "kinetic_energy": "O 79%, Mn 16%", "motion": "stretches Mn–O and Mg–O"}, {"frequency_cm-1": 633, "symmetry": "Eu (⊥ c)", "relative_intensity": 31, "raman_active": false, "kinetic_energy": "O 72%, Mn 25%", "motion": "stretches Mn–O"}, {"frequency_cm-1": 641, "symmetry": "B2u", "relative_intensity": null, "raman_active": false, "kinetic_energy": "O 87%", "motion": "stretches Mn–O"}, {"frequency_cm-1": 647, "symmetry": "B1g", "relative_intensity": null, "raman_active": true, "kinetic_energy": "O 93%", "motion": "stretches Mg–O and Mn–O"}, {"frequency_cm-1": 673, "symmetry": "A1g", "relative_intensity": null, "raman_active": true, "kinetic_energy": "O 100%"}]}, "structure": {"origin_choice": 2, "cell": {"a": 5.727, "c": 9.332}, "sites": [["Mg", "4a", 0, 0.75, 0.125], ["Mn", "8d", 0, 0, 0.5], ["O", "16h", 0, 0.0243, 0.2538]], "relaxed_in": "r²SCAN+U (U = 1.7 eV on Mn)", "starting_structure": "a measured one from the Crystallography Open Database"}, "ground_state": {"method": "r²SCAN+U", "program": "dft", "energy_above_hull_meV_per_atom": 0, "magnetic_order": "antiferromagnetic"}, "notes_on_the_results": {"notes": ["The Born charges, as means over directions and each element's atoms, are 2.25 for Mg, 2.90 for Mn and −2.01 for O.", "The remaining notes are on the crystal's structure and ground state.", "In its magnetic order, a distortion strains the crystal by up to 0.3%, which is averaged out in the structure that is given."]}, "run_times": {"this_property": ["r²SCAN+U finite-difference Γ-point phonons with their ground state (14 atoms, 5×5×5 k-mesh, spin-polarised): 13 min on 16 vCPUs (AMD EPYC).", "r²SCAN+U single point with Berry-phase polarisation (14 atoms, 5×5×5 k-mesh, spin-polarised): 65 s on 4 vCPUs (AMD EPYC).", "r²SCAN+U single point with Berry-phase polarisation, 11 runs (14 atoms, 5×5×5 k-mesh, spin-polarised): 38 to 57 s each on 16 vCPUs (AMD EPYC), summing to 8.6 min.", "HSE06 single point (14 atoms, 3×3×3 k-mesh, spin-polarised): 53 s on 16 vCPUs (AMD EPYC).", "HSE06 DFPT permittivity and Born charges with their ground state (14 atoms, 3×3×3 k-mesh, spin-polarised): 4.5 min on 16 vCPUs (AMD EPYC).", "Together these used 7.2 vCPU-hours."]}}